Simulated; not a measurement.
{"material": "amorphous Sc₀.₅Ti₀.₅O₁.₂₇N₀.₃₂ on monolayer WS₂", "family": "amorphous insulators on monolayer channels", "design": {"channel": "WS2", "host": "Ti", "guest": "Sc", "share": 0.5, "nitrogen": 0.2}, "what": "one periodic stack of amorphous Sc₀.₅Ti₀.₅O₁.₂₇N₀.₃₂ and monolayer WS₂, with two interfaces", "formula": "Sc23Ti23W12H8N15O62S24", "method": "A stack is periodic, with one perfect trigonal prismatic sheet of 12 formula units between the two faces of a film of the insulator. The film was melted and quenched alone by the learned potential PET-MAD, with every mass set to 25 u, and four hydrogens on each face, which extra anions balance (two H₂O in an oxide). Restraints kept it within 21 Å, the anions apart, and each hydrogen on an anion near its face. That potential, with D3's dispersion, laid the sheet on the film and set the stack's height. Then r²SCAN+rVV10 relaxed its atoms for up to about eight steps at Γ, and r²SCAN at one other k-point lined up the sheet and the film's middle by the potentials at their atoms. The insulator's edges are medians over 6 cells of the glass alone, which PET-MAD quenched and r²SCAN relaxed. They are from PBE0 with 1/ε∞ of exact exchange, in one snapshot of PET-MAD's zero-point and 300 K vibrations. The sheet is cut from the 2H crystal, as r²SCAN+rVV10 relaxes that. Its edges are the free sheet's in HSE06, each moved as spin–orbit coupling moves r²SCAN's. The code is our DFT code, but for the crystal, the spin–orbit shifts and the glass's ε∞, which are VASP's.", "check_against_measurements": {"summary": "This method failed its check, against 20 barriers for holes by photoemission on MoS₂ and WS₂ of one or more layers. A change of insulator was 1.31 eV off (root mean square), where 0.5 was allowed and predicting no change gives 1.28. The values were 1.0 eV off, and the worst, one each of TiO₂ and ZnO, 2.5 eV. Three changes of channel on silica were 0.95 eV off, against 0.57. Six conduction edges by internal photoemission were from 0.4 eV too low to 1.4 eV too high. These figures are from before hydrogen was tethered to the anions in the melt. The channel's gap, which the barrier for electrons subtracts, is unchecked, as are the density, the permittivity and the bonds.", "properties": {}}, "caveats": ["The barriers rest on the dipoles of the film's faces, which the potential and the assumed amount of hydrogen set, and the standard errors leave that out. The potential feels no long-range field, and nothing keeps a film unpolarised. So a stack's barriers are for the film's middle, between faces whose own can differ by 2 eV. An insulator that is grown on a sheet may meet it quite differently, and its screening of the sheet's gap isn't included.", "A stack has a gap if r²SCAN gives it over 0.3 eV at its one k-point. The others are averaged in, and the mean is unsound if they are the majority.", "By our own rule, a cell is partly crystallised if its cations' strongest Bragg peak is over half a perfect crystal's. Glassy ones have 0.15 to 0.4 of it, and some lie between.", "The hybrid's gaps of these glasses can miss those of real films by about 2 eV either way. Silica's is 9.9 eV against a measured 8.9 (Afanas'ev and Stesmans, 2000).", "The quick quench leaves defects in some films, such as molecules of water, or silicon with under four anions."], "this_stack": {"electron_barrier_ev": 0.486, "hole_barrier_ev": 1.43, "r2scan_gap_at_one_k_point_ev": 1.94}, "mean_of_all_stacks": {"electron_barrier_ev": 0.72, "hole_barrier_ev": 1.196, "percent_with_a_gap": 100.0}, "partly_crystallised": false, "strongest_bragg_peak_of_the_cations": 0.281, "closest_pair_across_without_hydrogen": {"atoms": "S–N", "angstrom": 2.9}, "hydrogens_on_no_anion": 0, "oxygens_with_two_or_more_hydrogens": 0, "quench_ps": 14.7, "structure_from_learned_potential": {"lattice_angstrom": [[10.97, 0.0, 0.0], [-5.485, 9.5, 0.0], [0.0, 0.0, 23.657]], "sites_fractional": [["W", 0.1552, 0.6546, 0.0612], ["S", 0.8224, 0.3203, 0.9941], ["S", 0.821, 0.3208, 0.1266], ["W", 0.3207, 0.9864, 0.0612], ["S", 0.9899, 0.6564, 0.9948], ["S", 0.9878, 0.653, 0.1275], ["W", 0.1545, 0.1549, 0.0619], ["S", 0.8221, 0.8222, 0.9953], ["S", 0.8189, 0.8197, 0.1276], ["W", 0.322, 0.4876, 0.0605], ["S", 0.9882, 0.1532, 0.9955], ["S", 0.9876, 0.1553, 0.1277], ["W", 0.4874, 0.8207, 0.0608], ["S", 0.1549, 0.4874, 0.9948], ["S", 0.1549, 0.4865, 0.1262], ["W", 0.488, 0.3203, 0.0595], ["S", 0.1524, 0.987, 0.9976], ["S", 0.1545, 0.9881, 0.1273], ["W", 0.6548, 0.6548, 0.0603], ["S", 0.3201, 0.3198, 0.9945], ["S", 0.3241, 0.3227, 0.1266], ["W", 0.8211, 0.9876, 0.0616], ["S", 0.488, 0.6547, 0.9944], ["S", 0.4882, 0.6544, 0.1263], ["W", 0.6549, 0.154, 0.0603], ["S", 0.3206, 0.8204, 0.9951], ["S", 0.3216, 0.8208, 0.1276], ["W", 0.8229, 0.4873, 0.0599], ["S", 0.4867, 0.1524, 0.994], ["S", 0.4882, 0.1547, 0.1255], ["W", 0.9865, 0.82, 0.0622], ["S", 0.6556, 0.4886, 0.9937], ["S", 0.6562, 0.4871, 0.1244], ["W", 0.9875, 0.3201, 0.0607], ["S", 0.6547, 0.9866, 0.9947], ["S", 0.6534, 0.9874, 0.127], ["O", 0.4894, 0.0151, 0.7716], ["O", 0.9548, 0.4062, 0.553], ["Sc", 0.9857, 0.0124, 0.3695], ["Sc", 0.8495, 0.5478, 0.3776], ["O", 0.4603, 0.7548, 0.481], ["O", 0.8555, 0.9302, 0.3029], ["Ti", 0.0393, 0.3119, 0.5277], ["O", 0.7202, 0.3126, 0.7434], ["Ti", 0.6376, 0.4242, 0.7181], ["Sc", 0.0548, 0.2031, 0.6585], ["O", 0.2303, 0.3051, 0.7788], ["N", 0.381, 0.5611, 0.6754], ["O", 0.184, 0.3331, 0.4747], ["Ti", 0.3223, 0.2153, 0.7516], ["O", 0.1802, 0.0455, 0.5468], ["O", 0.6738, 0.4595, 0.3296], ["Ti", 0.078, 0.9696, 0.7104], ["O", 0.4635, 0.0071, 0.6557], ["O", 0.6292, 0.0253, 0.3119], ["O", 0.6463, 0.2643, 0.5452], ["N", 0.2039, 0.1571, 0.6832], ["Ti", 0.3366, 0.6265, 0.3266], ["O", 0.9795, 0.2319, 0.8703], ["O", 0.9353, 0.1946, 0.7352], ["Sc", 0.3856, 0.5274, 0.7629], ["O", 0.6659, 0.9921, 0.554], ["O", 0.9917, 0.4621, 0.7652], ["O", 0.2003, 0.6073, 0.4876], ["Ti", 0.5416, 0.5019, 0.3077], ["N", 0.549, 0.6775, 0.3305], ["O", 0.4984, 0.5766, 0.5333], ["O", 0.9308, 0.9196, 0.7771], ["O", 0.9885, 0.9448, 0.4483], ["Sc", 0.6144, 0.699, 0.4257], ["O", 0.6389, 0.7352, 0.6159], ["Ti", 0.0025, 0.5738, 0.5132], ["Ti", 0.2402, 0.2243, 0.5341], ["O", 0.9377, 0.7617, 0.6969], ["N", 0.9035, 0.519, 0.6538], ["Sc", 0.6605, 0.2274, 0.3154], ["O", 0.4154, 0.5109, 0.4272], ["O", 0.5415, 0.5122, 0.2319], ["O", 0.8312, 0.5536, 0.5351], ["N", 0.2583, 0.627, 0.2583], ["O", 0.4221, 0.1925, 0.825], ["O", 0.4049, 0.7596, 0.7489], ["Sc", 0.5033, 0.1596, 0.4822], ["Ti", 0.0293, 0.7157, 0.6373], ["O", 0.9087, 0.2005, 0.4695], ["Sc", 0.3299, 0.0971, 0.6232], ["N", 0.709, 0.9234, 0.3989], ["O", 0.4753, 0.2135, 0.6993], ["O", 0.181, 0.9106, 0.6577], ["Ti", 0.7325, 0.7317, 0.7926], ["O", 0.3298, 0.918, 0.4471], ["O", 0.7366, 0.5817, 0.7684], ["N", 0.2381, 0.964, 0.2629], ["N", 0.7342, 0.8356, 0.4988], ["Sc", 0.3452, 0.1322, 0.3131], ["N", 0.6431, 0.4723, 0.6409], ["Sc", 0.2241, 0.5713, 0.6282], ["O", 0.5504, 0.6813, 0.8169], ["O", 0.9249, 0.7772, 0.5916], ["Ti", 0.5264, 0.8539, 0.8118], ["Ti", 0.7541, 0.4214, 0.5974], ["Sc", 0.1708, 0.6897, 0.4103], ["Ti", 0.8196, 0.7986, 0.6508], ["O", 0.7158, 0.9561, 0.8075], ["O", 0.1822, 0.5117, 0.3758], ["O", 0.4507, 0.9001, 0.8684], ["Ti", 0.3414, 0.9812, 0.8381], ["Ti", 0.1663, 0.6282, 0.771], ["O", 0.239, 0.4506, 0.5637], ["Ti", 0.3378, 0.5437, 0.4909], ["Ti", 0.5925, 0.0918, 0.5875], ["O", 0.6682, 0.0019, 0.698], ["N", 0.1915, 0.7869, 0.806], ["O", 0.3763, 0.29, 0.5862], ["N", 0.3327, 0.785, 0.3494], ["O", 0.0384, 0.692, 0.3485], ["N", 0.4203, 0.0304, 0.5518], ["O", 0.9607, 0.5016, 0.4391], ["Ti", 0.5976, 0.1327, 0.7134], ["O", 0.3729, 0.3407, 0.3261], ["N", 0.9179, 0.9872, 0.6677], ["O", 0.4821, 0.4136, 0.7503], ["O", 0.2313, 0.5289, 0.8108], ["O", 0.731, 0.2427, 0.6427], ["Sc", 0.4736, 0.4986, 0.6139], ["Sc", 0.1842, 0.9833, 0.4582], ["O", 0.8436, 0.752, 0.8624], ["Ti", 0.7501, 0.0183, 0.4703], ["Sc", 0.4981, 0.9602, 0.3885], ["O", 0.1758, 0.6855, 0.6921], ["O", 0.0486, 0.1849, 0.5709], ["O", 0.6218, 0.0773, 0.4552], ["Sc", 0.1894, 0.7677, 0.2849], ["O", 0.0596, 0.3888, 0.66], ["O", 0.199, 0.0776, 0.3772], ["O", 0.6933, 0.781, 0.719], ["Sc", 0.0613, 0.3238, 0.8021], ["Sc", 0.8795, 0.7652, 0.4969], ["O", 0.5265, 0.2288, 0.2562], ["N", 0.2041, 0.9785, 0.8841], ["O", 0.3385, 0.2097, 0.4682], ["Sc", 0.5186, 0.7797, 0.6727], ["Ti", 0.8156, 0.001, 0.7361], ["O", 0.7689, 0.6492, 0.427], ["Sc", 0.305, 0.8907, 0.7202], ["Sc", 0.32, 0.8148, 0.528], ["Sc", 0.2631, 0.2956, 0.3996], ["N", 0.2165, 0.0072, 0.7672], ["Ti", 0.9022, 0.3789, 0.6952], ["Sc", 0.9902, 0.3453, 0.394], ["O", 0.8472, 0.354, 0.3474], ["O", 0.4115, 0.7612, 0.5945], ["O", 0.4968, 0.1421, 0.3694], ["Sc", 0.0498, 0.8606, 0.8283], ["Ti", 0.5858, 0.7825, 0.5457], ["O", 0.0704, 0.7614, 0.4799], ["O", 0.1342, 0.6884, 0.5788], ["O", 0.0598, 0.216, 0.3696], ["Ti", 0.6829, 0.8867, 0.3214], ["H", 0.2419, 0.5637, 0.2244], ["H", 0.2079, 0.9812, 0.2242], ["H", 0.554, 0.4408, 0.2133], ["H", 0.5005, 0.1736, 0.2218], ["H", 0.5184, 0.2611, 0.8333], ["H", 0.8978, 0.1495, 0.8842], ["H", 0.8018, 0.6817, 0.8916], ["H", 0.2153, 0.0723, 0.8969]]}, "structure_after_r2scan": {"lattice_angstrom": [[10.97, 0.0, 0.0], [-5.485, 9.5, 0.0], [0.0, 0.0, 23.657]], "sites_fractional": [["W", 0.0792, 0.5606, 0.058], ["S", 0.7463, 0.2262, 0.991], ["S", 0.7462, 0.2268, 0.1242], ["W", 0.245, 0.8935, 0.0578], ["S", 0.9127, 0.5609, 0.9917], ["S", 0.9118, 0.5588, 0.1246], ["W", 0.0783, 0.0595, 0.0582], ["S", 0.7453, 0.7264, 0.9924], ["S", 0.7441, 0.726, 0.1248], ["W", 0.2456, 0.3941, 0.0577], ["S", 0.912, 0.0595, 0.9917], ["S", 0.9125, 0.0606, 0.1246], ["W", 0.4121, 0.7271, 0.0579], ["S", 0.0791, 0.3944, 0.9915], ["S", 0.0794, 0.3938, 0.1243], ["W", 0.4118, 0.2261, 0.0571], ["S", 0.0762, 0.8912, 0.9926], ["S", 0.0787, 0.8934, 0.125], ["W", 0.5778, 0.5598, 0.0579], ["S", 0.2444, 0.2266, 0.9915], ["S", 0.2463, 0.2272, 0.124], ["W", 0.7458, 0.8936, 0.0585], ["S", 0.4119, 0.5607, 0.9912], ["S", 0.4116, 0.5602, 0.1242], ["W", 0.5799, 0.0601, 0.0578], ["S", 0.2454, 0.7273, 0.9913], ["S", 0.2455, 0.7278, 0.1243], ["W", 0.7461, 0.3928, 0.0574], ["S", 0.413, 0.0593, 0.9915], ["S", 0.4132, 0.0609, 0.1236], ["W", 0.9114, 0.7261, 0.059], ["S", 0.5791, 0.3936, 0.991], ["S", 0.5786, 0.3919, 0.1226], ["W", 0.9128, 0.2269, 0.0578], ["S", 0.5799, 0.8932, 0.9918], ["S", 0.5787, 0.8934, 0.1246], ["O", 0.5068, 0.0398, 0.773], ["O", 0.981, 0.4349, 0.5545], ["Sc", 0.004, 0.0371, 0.37], ["Sc", 0.8725, 0.5726, 0.3785], ["O", 0.4808, 0.7801, 0.4825], ["O", 0.875, 0.9564, 0.303], ["Ti", 0.0634, 0.3393, 0.5282], ["O", 0.74, 0.3403, 0.7448], ["Ti", 0.6586, 0.4531, 0.7191], ["Sc", 0.0751, 0.2306, 0.659], ["O", 0.2482, 0.3317, 0.78], ["N", 0.3997, 0.5882, 0.6764], ["O", 0.2077, 0.3577, 0.4761], ["Ti", 0.343, 0.2444, 0.7534], ["O", 0.2011, 0.068, 0.5468], ["O", 0.6959, 0.4812, 0.3302], ["Ti", 0.1008, 0.9987, 0.7105], ["O", 0.4846, 0.0357, 0.6565], ["O", 0.6502, 0.0535, 0.3134], ["O", 0.6694, 0.2912, 0.546], ["N", 0.2255, 0.1864, 0.6845], ["Ti", 0.3602, 0.6451, 0.3307], ["O", 0.9866, 0.242, 0.8688], ["O", 0.9549, 0.2229, 0.7365], ["Sc", 0.4043, 0.5543, 0.764], ["O", 0.6884, 0.0201, 0.5544], ["O", 0.013, 0.4899, 0.7661], ["O", 0.2208, 0.632, 0.4897], ["Ti", 0.567, 0.5272, 0.3066], ["N", 0.5734, 0.7005, 0.3315], ["O", 0.5219, 0.6044, 0.5331], ["O", 0.9504, 0.9503, 0.7769], ["O", 0.01, 0.9712, 0.4489], ["Sc", 0.6372, 0.7231, 0.4263], ["O", 0.6574, 0.7608, 0.6169], ["Ti", 0.0238, 0.5996, 0.5139], ["Ti", 0.261, 0.2462, 0.5338], ["O", 0.9602, 0.7921, 0.698], ["N", 0.924, 0.5467, 0.6548], ["Sc", 0.68, 0.2559, 0.3161], ["O", 0.436, 0.5374, 0.427], ["O", 0.5743, 0.5372, 0.2306], ["O", 0.8535, 0.5804, 0.5365], ["N", 0.2764, 0.6398, 0.262], ["O", 0.4385, 0.2181, 0.8271], ["O", 0.4212, 0.785, 0.7501], ["Sc", 0.5266, 0.1873, 0.4828], ["Ti", 0.0495, 0.7441, 0.638], ["O", 0.9309, 0.2278, 0.4708], ["Sc", 0.3524, 0.1241, 0.6232], ["N", 0.733, 0.9482, 0.3993], ["O", 0.4947, 0.2389, 0.7012], ["O", 0.2026, 0.94, 0.658], ["Ti", 0.7497, 0.7615, 0.7937], ["O", 0.3496, 0.9402, 0.4472], ["O", 0.756, 0.6126, 0.7681], ["N", 0.2674, 0.9841, 0.2632], ["N", 0.7562, 0.8632, 0.4997], ["Sc", 0.3636, 0.1576, 0.3123], ["N", 0.66, 0.4961, 0.6415], ["Sc", 0.2417, 0.5987, 0.6291], ["O", 0.568, 0.7091, 0.817], ["O", 0.9438, 0.8042, 0.593], ["Ti", 0.5434, 0.8837, 0.8126], ["Ti", 0.7744, 0.4493, 0.5981], ["Sc", 0.1944, 0.7141, 0.412], ["Ti", 0.8392, 0.8264, 0.6524], ["O", 0.7337, 0.9815, 0.8087], ["O", 0.2038, 0.5336, 0.3798], ["O", 0.4666, 0.929, 0.8697], ["Ti", 0.3583, 0.0089, 0.8395], ["Ti", 0.1876, 0.6566, 0.7722], ["O", 0.2643, 0.4806, 0.5649], ["Ti", 0.359, 0.5697, 0.4919], ["Ti", 0.6159, 0.1197, 0.5886], ["O", 0.6861, 0.029, 0.7001], ["N", 0.2078, 0.8133, 0.8073], ["O", 0.3962, 0.3149, 0.5864], ["N", 0.358, 0.8043, 0.3515], ["O", 0.0639, 0.7162, 0.3498], ["N", 0.444, 0.0586, 0.5522], ["O", 0.9818, 0.5264, 0.4403], ["Ti", 0.6175, 0.1605, 0.7148], ["O", 0.3958, 0.3699, 0.3258], ["N", 0.9366, 0.0153, 0.6681], ["O", 0.5004, 0.4398, 0.7513], ["O", 0.2504, 0.556, 0.8123], ["O", 0.7527, 0.2707, 0.6444], ["Sc", 0.4903, 0.5245, 0.6142], ["Sc", 0.2053, 0.0082, 0.4565], ["O", 0.8631, 0.7859, 0.8629], ["Ti", 0.7731, 0.0443, 0.4708], ["Sc", 0.5188, 0.9882, 0.3883], ["O", 0.1961, 0.714, 0.6928], ["O", 0.0727, 0.2123, 0.5715], ["O", 0.6422, 0.1011, 0.4555], ["Sc", 0.2142, 0.7866, 0.2867], ["O", 0.0804, 0.416, 0.6612], ["O", 0.2173, 0.1003, 0.3758], ["O", 0.7137, 0.8106, 0.7197], ["Sc", 0.08, 0.3509, 0.8037], ["Sc", 0.9025, 0.7931, 0.4985], ["O", 0.5446, 0.2506, 0.2547], ["N", 0.2191, 0.0027, 0.8859], ["O", 0.3596, 0.2331, 0.4674], ["Sc", 0.5383, 0.8076, 0.6735], ["Ti", 0.8366, 0.0297, 0.7375], ["O", 0.7914, 0.6733, 0.4288], ["Sc", 0.3246, 0.9184, 0.7206], ["Sc", 0.3422, 0.8425, 0.5291], ["Sc", 0.2848, 0.3221, 0.3999], ["N", 0.2367, 0.0332, 0.7677], ["Ti", 0.9217, 0.406, 0.6965], ["Sc", 0.0097, 0.3693, 0.3953], ["O", 0.8669, 0.3793, 0.3492], ["O", 0.4336, 0.7907, 0.5958], ["O", 0.5152, 0.1691, 0.37], ["Sc", 0.066, 0.8879, 0.8282], ["Ti", 0.6068, 0.8091, 0.5466], ["O", 0.0915, 0.787, 0.4804], ["O", 0.156, 0.7179, 0.5797], ["O", 0.0814, 0.2411, 0.3715], ["Ti", 0.703, 0.9122, 0.3219], ["H", 0.269, 0.5796, 0.228], ["H", 0.2818, 0.0028, 0.2207], ["H", 0.5766, 0.4571, 0.2141], ["H", 0.5166, 0.1821, 0.2246], ["H", 0.5338, 0.2875, 0.8366], ["H", 0.9003, 0.1528, 0.8701], ["H", 0.8204, 0.7294, 0.8961], ["H", 0.2268, 0.095, 0.8992]]}, "definitions": "The barrier for holes is the channel's valence edge less the insulator's, and that for electrons is the insulator's conduction edge less the channel's. By our own rule, the glass's valence edge passes over one filled level for every 20 anions, which in oxides usually puts it 0.2 to 0.7 eV under the highest, and with nitrogen can put it further. Its conduction edge passes over up to as many empty levels that are spread over fewer than ten atoms.", "run_times": ["r²SCAN and HSE06 on the channel in our DFT code, 2 runs (3 to 12 atoms): 22 to 28 s each on 16 vCPUs (AMD EPYC, Intel Xeon).", "melt, quench and vibrations of the glass with PET-MAD, 6 runs (109 atoms): 969 to 2,517 s each on 4 vCPUs (AMD EPYC, Intel Xeon).", "r²SCAN relaxation of the glass in our DFT code, 6 runs (109 atoms): 212 to 484 s each on 16 vCPUs (AMD EPYC).", "levels of the glass in our DFT code, once with HSE06 and twice with dielectric-dependent PBE0, 6 runs (109 atoms): 294 to 658 s each on 16 vCPUs (AMD EPYC, Intel Xeon).", "melt and quench of the film with PET-MAD, 16 runs (131 atoms): 797 to 1,098 s each on 4 vCPUs (Intel Xeon).", "relaxation of the sheet on the film with PET-MAD and D3, 16 runs (167 atoms): 340 to 648 s each on 4 vCPUs (AMD EPYC, Intel Xeon).", "r²SCAN+rVV10 relaxation of the stack in our DFT code, 16 runs (167 atoms): 54 to 185 s each on 16 vCPUs (AMD EPYC, Intel Xeon)."]}